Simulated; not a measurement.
{"formula": "MgHfZr2N4", "space_group": "P2/m", "property": "orbital make-up of the electronic states", "method": {"name": "r²SCAN, with Löwdin's projections of the states", "program": "our DFT code", "known_error": "In our tests on 61 crystals, our DFT code and VASP agreed within 0.05 eV on a centre and 1 point on a share nine times in ten, but another choice of orbitals often changes a share by 10 to 60% of itself, and typically moves a centre by 0.1 eV, or by 0.3 for an early metal's d and 0.7 for a metal's p."}, "notes": ["Our DFT code projects the states on free atoms' orbitals, made orthogonal by Löwdin's method, and our own script averages over energy, so counts and shares are approximate.", "A shell's centre is the mean energy of the middle 80% of its filled states, over all its element's atoms, and its marks are the means around their 10% and 90% points. Its count includes its share of the bonds, so a formally empty shell has one too.", "What a shell has below the lowest energy that is counted, as in the 2s bands of N, O and F, is left out, so its count can be short.", "Energies are from the Fermi level, and states are counted down to −12 eV. A shell may have gaps between its marks, so its centre is a mean and needn't be a level. Weight in a distant band can pull a mark far out, and the centre too.", "Densities of states are of both spins, and are converged to about 5%, except beside narrow peaks and in dips. Those at the Fermi level are averaged over about 0.1 eV, so beside a steep edge they take in its tail.", "The rest of the states lies in shells that aren't named, such as most elements' outer s, or in no orbital, as between the atoms. Most metals' empty p shells aren't projected on, so their neighbours' counts and shares take in part of that weight.", "These states are calculated without spin–orbit coupling, which would split Hf 5d."], "structure": {"cell": {"a": 5.523, "b": 3.203, "c": 5.549, "beta": 109.34}, "sites": [["Mg", "1a", 0, 0, 0], ["Hf", "1e", 0.5, 0.5, 0], ["Zr", "1f", 0, 0.5, 0.5], ["Zr", "1g", 0.5, 0, 0.5], ["N", "2m", 0.2531, 0, 0.7579], ["N", "2n", 0.2535, 0.5, 0.2489]], "relaxed_in": "r²SCAN", "starting_structure": "a calculated one from the Alexandria database"}, "values": {"filled_shells": {"Hf 5d": {"electrons_per_atom": 2.3, "centre_eV": -4.77, "lower_mark_eV": -6.9, "upper_mark_eV": -0.9}, "Zr 4d": {"electrons_per_atom": 2.4, "centre_eV": -4.43, "lower_mark_eV": -6.8, "upper_mark_eV": -0.6}, "N 2p": {"electrons_per_atom": 4.3, "centre_eV": -4.89, "lower_mark_eV": -6.7, "upper_mark_eV": -3.3}}, "states_at_the_fermi_level_per_eV_per_atom": 0.22, "mean_states_per_eV_per_atom_in_ranges_from_the_fermi_level": {"−1.5 to 0 eV": 0.14, "−0.3 to 0 eV": 0.21, "0 to 0.3 eV": 0.22, "0 to 1.5 eV": 0.29}, "shares_at_the_fermi_level_percent": {"Zr 4d": 57, "N 2p": 22, "Hf 5d": 17, "the rest": 4}, "states_at_the_fermi_level_per_eV_per_atom_of_its_element": {"Hf 5d": 0.3, "Zr 4d": 0.51, "N 2p": 0.097}}, "ground_state": {"method": "r²SCAN", "program": "our DFT code", "energy_above_hull_meV_per_atom": 35, "magnetic_order": "none"}, "notes_on_the_results": {"notes": ["Within 1.5 eV of the Fermi level the density of states, per eV and atom and averaged over about 0.1 eV, is highest (0.34) at +1.15 eV. Within 1.5 eV of the Fermi level it is lowest (0.074) at the lower end of that range."]}, "run_times": {"this_property": ["Our DFT code, r²SCAN single point with density of states (8 atoms, 539 k-points, 3,380-point k-mesh for the density of states): 26 s on 16 vCPUs (AMD EPYC)."]}}